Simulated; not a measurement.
{"formula": "Ni9Ga2Sn", "space_group": "P4/mmm", "property": "plasma frequency and Fermi velocity", "method": {"name": "r²SCAN", "program": "The DFT code and BoltzTraP2 26.3.1", "known_error": "In our tests on 28 metals, its plasma frequencies missed the measured ones by 13% in the median and were mostly too high, most of all in the magnets Fe and FeSn, at 1.7 and 2.6 times the measured."}, "notes": ["BoltzTraP2 interpolated the bands from 355 irreducible k-points. The sums over the Fermi surface are at 300 K, without spin–orbit coupling. The plasma frequency is Drude's, unscreened. All electrons are taken to have one mean free path λ, which isn't calculated. Correlations that make electrons heavier are left out.", "These are the figures of the magnetic order that is given, and can change much with that order."], "caution": "The crystal's structure or ground state is in some doubt; see the notes after the results.", "structure": {"cell": {"a": 3.605, "c": 10.695}, "sites": [["Ni", "1a", 0, 0, 0], ["Ni", "2e", 0, 0.5, 0.5], ["Ni", "2g", 0, 0, 0.3382], ["Ni", "4i", 0, 0.5, 0.1778], ["Ga", "2h", 0.5, 0.5, 0.3387], ["Sn", "1c", 0.5, 0.5, 0]], "relaxed_in": "r²SCAN", "starting_structure": "a calculated one from the Alexandria database"}, "values": {"plasma_frequency_eV": 3.13, "rms_fermi_velocity_1e5_m_per_s": 2.75, "resistivity_times_mean_free_path_1e-16_ohm_m2": 17.1, "lowest_plasma_frequency_eV": 2.97, "highest_plasma_frequency_eV": 3.21, "resistivity_times_mean_free_path_along_best_axis_1e-16_ohm_m2": 16.5, "resistivity_times_mean_free_path_along_worst_axis_1e-16_ohm_m2": 18.5, "spin_polarisation_of_current_percent": 15}, "ground_state": {"method": "r²SCAN", "program": "dft", "energy_above_hull_meV_per_atom": 9, "magnetic_order": "ferromagnetic", "kind_of_order_is_decided_in_this_method": false}, "notes_on_the_results": {"notes": ["The plasma frequency is 3.21 eV in the ab plane and 2.97 along c, with a root mean square of 3.13.", "The resistivity times λ is 16.5 × 10⁻¹⁶ Ω m² in the ab plane and 18.5 along c, with a harmonic mean of 17.1.", "The mean plasma frequency is 2.37 eV for the majority spin and 2.04 eV for the minority spin, which add in squares. In these sums the two spins have 0.10 and 0.47 states per eV and atom, with root-mean-square velocities of 4.93 and 1.98 × 10⁵ m/s. With one relaxation time, the current's spin polarisation is 15%, in favour of the majority spin.", "The remaining notes are on the crystal's structure and ground state.", "The magnetic order is undecided, since the lowest states are too close to rank with confidence. DFT often gives a metal weak moments that the real one lacks, so this one's may not be real."]}, "run_times": {"this_property": ["r²SCAN single point with band energies, 5 runs (12 atoms, 784 k-points, spin-polarised): from 19 s (bands at 60 k-points) to 52 s (bands at 320 k-points) on 16 vCPUs (AMD EPYC), summing to 2.8 min.", "BoltzTraP2, band interpolation and Boltzmann transport, 3 runs (12 atoms): from 7 s (24 bands, 156 irreducible k-points) to 10 s (23 bands, 60 irreducible k-points) on 4 vCPUs (AMD EPYC), summing to 26 s.", "Together these used 47 vCPU-minutes."]}}